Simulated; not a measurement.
{"formula": "Mg3HgO4", "space_group": "Cmmm", "property": "point defect", "of": {"defect": "interstitial H"}, "method": {"name": "r²SCAN supercell at one k-point, searched from several starting structures in PBEsol, corrected for its size, and set against HSE06's band edges", "program": "VASP 6.6.1, with our DFT code for the band edges and the permittivity, and pydefect 0.10.1 for the correction", "known_error": "This sort of defect wasn't checked systematically, but donors' levels deeper than 0.1 eV were 0.4 eV from measured ones on average, and anion vacancies' 0.6 eV; formation energies were 0.5 eV off for Schottky and Frenkel pairs, nearly all in halides, and a like calculation of neutral oxygen vacancies was 0.8 eV off."}, "notes": ["Charges from +1 to −1 were calculated, in a supercell of 96 atoms whose images lie 10.8 Å apart. There, at one mean-value k-point, away from Γ, VASP relaxed 13 defect structures with PBEsol, and then, with r²SCAN, the best at each charge that the defect held. A relaxation stops, often at its first step in the second functional, once it is predicted to gain under 4 meV more in the first or 8 meV in the second, and that gain is counted. One that runs out of steps may have up to 50 meV left. The size correction (after Kumagai and Oba) uses a static permittivity of 18 to 22 by axis.", "Only its likeliest places were calculated, so a lower one may have been missed. Only the nearest neighbours are listed, so longer bonds may be left out.", "The remaining notes are on the crystal's structure and ground state.", "The gap in r²SCAN is typically 20 to 30% too narrow, by our tests."], "caution": "Some of these results are doubtful; see the notes after them.", "values": {"host_band_gap_eV": 2.15, "stable_charges": [1, 0], "further_charges_may_be_stable": true, "transition_levels": [{"charges": "+1/0", "above_valence_band_eV": null, "below_conduction_band_eV": null}], "formation_energy_with_fermi_level_at_valence_band_top_eV": {"+1": 0.36, "0": null}, "formation_energy_with_fermi_level_in_mid_gap_eV": 1.43, "growth_for_these_energies": {"chemical_potentials_from_elements_at_0_K_eV": {"H": -1.3}, "in_equilibrium_with": ["the phases into which the crystal would decompose, in its place", "elemental Hg", "solid MgO from the Materials Project", "solid MgHgO₂ (structure by analogy)", "solid Mg(OH)₂ from the Materials Project"]}, "unpaired_electrons": {"+1": 0, "0": 1}}, "structure": {"cell": {"a": 6.297, "b": 8.805, "c": 3.1}, "sites": [["Mg", "2a", 0, 0, 0], ["Mg", "4f", 0.25, 0.25, 0.5], ["Hg", "2b", 0.5, 0, 0], ["O", "4h", 0.2184, 0, 0.5], ["O", "4i", 0, 0.2371, 0]], "relaxed_in": "r²SCAN", "starting_structure": "a guess, made by putting other elements into a known structure and scaling its cell"}, "ground_state": {"method": "r²SCAN", "program": "our DFT code", "energy_above_hull_meV_per_atom": 171, "magnetic_order": "none"}, "notes_on_the_results": {"notes": ["Aligned by the mean electrostatic potential, HSE06's valence-band top lies 0.74 eV below r²SCAN's, and its conduction-band bottom 0.17 eV above r²SCAN's, whose gap is 1.23 eV with the supercell's settings. These values leave out spin–orbit coupling, which narrows the ground state's gap by 0.05 eV. Unless it is said below, a deep level stays put while those edges move, so its depth changes by that edge's shift.", "It isn't known whether the defect can turn negative.", "At a charge of +1, it has 1 O at 0.94 Å. At a charge of 0 the defect has the localised electron. 25% of its orbital is on one Hg, with 40% in all on five O nearby. The Hg's 5 bonds to O, of 2.24 to 2.34 Å, lengthen by between 0.00 and 0.15 Å. Farther out, one H at 2.06 Å moves most, by 0.33 Å.", "By these energies the crystal can't form from O₂ at 1000 K and 1 bar (−1.10 eV for O), so, of the growths that its competing phases allow, the one that needs the least of that gas is taken, whether or not it is the best. These energies put the crystal 171 meV per atom above its competing phases of other formulas, so it is taken as level with them, which narrows the chemical potentials' range or fixes them. From H₂ gas at 1000 K and 1 bar, whatever else that would form, H⁺ costs −0.22 eV with the Fermi level at the valence-band top.", "These further numbers aren't settled. The distortion that traps the electron costs 0.82 eV, so that its light would peak at 1.28 eV.", "At a charge of 0 the electron is loosely trapped. In our tests such ones came out up to 1.1 eV deeper than in HSE06, so that charge's energy and levels aren't settled.", "These numbers aren't settled, and are only for information. With the Fermi level at the valence-band top, the formation energy came out at 2.46 eV at a charge of 0. A localised carrier's energy is from an orbital of the distorted cell without it, and moves with its band edge from r²SCAN to HSE06. Counted from the valence-band top, the runs put the level (+1/0) at 2.10 eV.", "With the Fermi level at the valence-band top, the formation energy is 6.00 eV at a charge of −1. By these runs that charge is never stable, and in a larger cell the defect may not keep it.", "Steam and hydrogen's other gaseous compounds are counted only as solids at 0 K, so in a crystal that hydrogen reduces easily the true formation energy is higher. No growth is in equilibrium with so unstable a crystal. Its own atoms' chemical potentials are on average 0.17 eV higher than those that are used, and one element's may be many times that, which would shift the formation energies, but not the levels."]}, "run_times": {"this_property": ["Our DFT code, r²SCAN single point (8 atoms, 120 k-points): 4 s on 4 vCPUs (AMD EPYC).", "Our DFT code, HSE06 single point with band energies (8 atoms, 225 k-points, bands at 4 k-points): 50 s on 16 vCPUs (AMD EPYC).", "Our DFT code, r²SCAN single point with band energies (8 atoms, 250 k-points, bands at 4 k-points): 4 s on 4 vCPUs (AMD EPYC).", "Our DFT code, r²SCAN DFPT Γ-point phonons, permittivity and Born charges with their ground state (8 atoms, 180 k-points, further k-points of its own for the field's response): 21 s on 16 vCPUs (AMD EPYC).", "pydefect, finite-size charge corrections, 20 runs: 1 to 3 s each on 4 vCPUs, summing to 48 s.", "Its runs, timed or not, include those on the perfect crystal, and any on an element, but not those behind its hull of competing phases."]}}